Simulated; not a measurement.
{"formula": "LaY3O6", "space_group": "Ia-3", "property": "Seebeck coefficient against doping and temperature", "of": {"carriers": "holes"}, "method": {"name": "Boltzmann equation at a constant relaxation time, on HSE06's bands with spin–orbit coupling, as our own script fitted them to its levels and r²SCAN's", "program": "The DFT code and BoltzTraP2 26.3.1"}, "notes": ["BoltzTraP2 interpolated the bands from 36 k-points that symmetry leaves distinct, and misses further points near the edges by about 2 meV.", "Each mass is that of one parabolic band with as many holes and the same conductivity or Seebeck coefficient.", "While one sign of carrier conducts, the coefficient depends on how the relaxation time changes with energy, and not on its length. The second set of values has scattering in proportion to the density of states, which in doped crystals missed measurements by more, nearly always falling short, and sometimes had the wrong sign.", "Doping only moves the Fermi level in the static crystal's bands, which is crude at 10²¹ per cm³. Phonon drag and polarons are left out, and whether the crystal can be so doped or so heated isn't calculated.", "The remaining notes are on the crystal's structure and ground state.", "The gap in r²SCAN is typically 20 to 30% too narrow, by our tests."], "caution": "Some of these results are doubtful; see the notes after them.", "structure": {"cell": {"a": 10.801}, "sites": [["La", "8a", 0, 0, 0], ["Y", "24d", 0.2787, 0, 0.25], ["O", "48e", 0.1046, 0.1466, 0.6312]], "relaxed_in": "r²SCAN", "starting_structure": "an ordered model of a disordered alloy, made by putting other elements into a structure from the Materials Project or the Crystallography Open Database and relaxing it with the learned potential PET-OMat"}, "values": {"net_doping_per_cm3": [1e+18, 1e+19, 1e+20, 1e+21], "seebeck_coefficient_microvolt_per_K": {"300 K": [710, 512, 314, 126], "600 K": [781, 582, 384, 190], "900 K": [824, 626, 428, 232]}, "seebeck_coefficient_with_scattering_by_density_of_states_microvolt_per_K": {"300 K": [656, 458, 262, 84], "600 K": [743, 545, 347, 157], "900 K": [793, 595, 397, 203]}, "conductivity_over_relaxation_time_1e18_per_ohm_m_s": {"300 K": [0.0074, 0.074, 0.73, 6.1], "600 K": [0.0047, 0.047, 0.47, 4.2], "900 K": [0.0035, 0.035, 0.35, 3.2]}, "fermi_level_below_the_valence_band_top_eV": {"300 K": [-0.16, -0.1, -0.04, 0.04], "600 K": [-0.37, -0.25, -0.13, 0.0], "900 K": [-0.61, -0.43, -0.25, -0.06]}, "conductivity_mass_in_electron_masses": {"300 K": [3.8, 3.8, 3.9, 4.6], "600 K": [5.9, 5.9, 6.0, 6.8], "900 K": [8.1, 8.1, 8.2, 8.8]}, "seebeck_mass_in_electron_masses": {"300 K": [5.4, 5.3, 5.3, 4.8], "600 K": [4.6, 4.6, 4.6, 4.4], "900 K": [4.3, 4.3, 4.3, 4.2]}, "highest_power_factor_over_relaxation_time_1e10_W_per_m_K2_s": {"300 K": 11, "600 K": 15, "900 K": 17}, "doping_at_that_power_factor_per_cm3": {"300 K": 5e+20, "600 K": 1e+21, "900 K": 1e+21}, "seebeck_coefficient_at_that_power_factor_microvolt_per_K": {"300 K": 180, "600 K": 190, "900 K": 232}, "gap_of_these_bands_eV": 5.44}, "ground_state": {"method": "r²SCAN", "program": "dft", "energy_above_hull_meV_per_atom": 26, "magnetic_order": "none"}, "notes_on_the_results": {"notes": ["The bands are r²SCAN's, corrected by a fit to HSE06's own levels at 33 k-points. Near the edges the fit misses a point that is left out of it by about 7 meV, on average.", "The bands have a gap of 5.44 eV, against a gap of 4.49 eV in r²SCAN with spin–orbit coupling. HSE06 places f bands only roughly, so these results would be unreliable if the narrow f bands of La lay near a band edge, which this calculation doesn't tell.", "Within 0.3 eV of their top, the valence bands have maxima at H (one valley, shared by 2 bands), at Γ (one valley, 0.07 eV lower), at H (one valley, 0.09 eV lower), at Γ (one valley, 0.12 eV lower) and further off at other points. Valleys with a barrier of under 15 meV between them count as one.", "The highest power factor is sought among the dopings of 10¹⁷ to 10²¹ per cm³ that give the coefficient the carriers' own sign, and leave the Fermi level within 0.5 eV of the gap. At 600 and 900 K it is still rising at one of those limits."], "on_the_method": {"known_error": "In our only tests with gaps over 1 eV in r²SCAN, on three oxides and TiCoSb, whose gaps reach 2.2 eV, it fell short of all 14 measured coefficients, typically by a third."}}, "run_times": {"this_property": ["r²SCAN+SOC single point with band energies, 4 runs (40 atoms, 3×3×3 k-mesh): from 15 s (bands at 3 k-points) to 92 s (bands at 37 k-points) on 16 vCPUs (AMD EPYC), summing to 2.8 min.", "Gaussian-process model of a hybrid's correction to the bands, 3 runs: 1 to 2 s each on 4 vCPUs (AMD EPYC), summing to 4 s.", "HSE06+SOC single point with band energies, 5 runs (40 atoms, 2×2×2 k-mesh, bands at 6 k-points, light settings): 3.6 to 4.5 min each on 32 vCPUs (AMD EPYC), summing to 19 min.", "BoltzTraP2, band interpolation and Boltzmann transport (40 atoms, 37 bands, 36 irreducible k-points): 4 s on 4 vCPUs (AMD EPYC).", "BoltzTraP2, band interpolation and search for valleys (40 atoms, 37 bands, 36 irreducible k-points): 2 s on 4 vCPUs (AMD EPYC).", "Together these used 11 vCPU-hours."]}}